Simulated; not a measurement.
{"formula": "Sc3FePd12", "space_group": "P4/mmm", "property": "magnetic ground state among collinear orders", "method": {"name": "r²SCAN", "program": "dft", "known_error": "On metals of V to Ni other than oxides and halides in our tests, it told rightly whether a magnet has a net moment or is an antiferromagnet in 82 of 96, made strong magnets' net moments 14% too large on average, and gave moments to 13 of 22 that have no magnetic order. Its competing phases and elements may have used any of our builds. Put on one zero, their energies agreed within 0.13 meV per atom in nine of ten, but about one magnetic run in fifty ended in another state."}, "notes": ["The moments are spins alone, and a site's is that within a sphere whose radius is about 0.4 of its atom's shortest bond.", "A label such as Pd2 counts that element's sites, in the structure's order.", "r²SCAN puts the magnetic metals Cr, Fe and Co too low in energy beside many of their compounds, so one that has been made can seem unstable, most of all where that element is among its competing phases.", "Plain r²SCAN's moments in the antiferromagnetic metals that we tested were about right where the measured ones are large, but 1 to 2 μB too high where those are about 2 μB or less. Plain r²SCAN also gives moments, small or large, to many metals that have no magnetic order."], "caution": "Some of these results are doubtful; see the notes after them.", "values": {"magnetic_order": "antiferromagnetic", "kind_of_order_is_decided_in_this_method": true, "net_moment_μB_per_formula_unit": 0.0, "site_moments_μB": {"Fe": [3.6, -3.6], "Pd2": [0.27, -0.27], "Pd3": [0.05, -0.05], "Pd5": [0.2, -0.2]}, "list_of_orders": [{"order": "the ground state's order (spins opposed in none of the Fe–Fe pairs at 3.95 Å and all at 15.77 Å)", "energy_meV_per_magnetic_atom": -7.9}, {"order": "parallel spins", "energy_meV_per_magnetic_atom": 0}, {"order": "spins opposed in half of the Fe–Fe pairs at 3.95 Å and all at 15.77 Å", "energy_meV_per_magnetic_atom": 31}, {"order": "spins opposed in 1/4 of the Fe–Fe pairs at 3.95 Å and none at 15.77 Å", "energy_meV_per_magnetic_atom": 33}, {"order": "spins opposed in all of the Fe–Fe pairs at 3.95 Å and none at 15.77 Å", "energy_meV_per_magnetic_atom": 74}]}, "structure": {"cell": {"a": 3.948, "c": 15.774}, "sites": [["Sc", "1a", 0, 0, 0], ["Sc", "2g", 0, 0, 0.2534], ["Fe", "1b", 0, 0, 0.5], ["Pd", "1c", 0.5, 0.5, 0], ["Pd", "1d", 0.5, 0.5, 0.5], ["Pd", "2h", 0.5, 0.5, 0.2539], ["Pd", "4i", 0, 0.5, 0.127], ["Pd", "4i", 0, 0.5, 0.3815]], "relaxed_in": "r²SCAN", "starting_structure": "a calculated one from the Alexandria database"}, "ground_state": {"method": "r²SCAN", "program": "dft", "energy_above_hull_meV_per_atom": 8}, "notes_on_the_results": {"notes": ["By their coarse meshes of k-points, the list's energies can be several meV off.", "Spins are parallel out to 14.23 Å, and opposed in all of the Fe–Fe pairs at 15.77 Å and in none at 15.79 Å. The spins form alternating (001) layers, 15.8 Å apart.", "This is the lowest state found from eight collinear starts. The list's distances and energies, per Fe, are from rougher runs with fewer k-points, on the structure relaxed from parallel spins. With the full k-points, and relaxed only where that promised a gain, this state lies 8.3 meV per Fe below parallel spins. Relaxing this order promised next to no gain, so its structure is the one to which the parallel start relaxed. The list leaves out further states, from +35 up."]}}